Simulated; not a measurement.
{"formula": "YZnB5O10", "space_group": "P2_1/c", "property": "effective masses", "method": {"name": "r²SCAN without spin–orbit coupling or phonons, as the bare bands' conductivity masses, averaged over each edge's carriers at 300 K", "program": "The DFT code and BoltzTraP2 26.3.1", "known_error": "We have no test on bands as narrow as its holes', whose masses depend strongly on the functional, and whose real carriers often hop as small polarons, while in our tests the electrons' masses of 12 semiconductors were 8% off HSE06's."}, "notes": ["A carrier's mass is the harmonic mean over directions.", "The distance to the next band is the least at one k-point, among the states within 0.1 eV of the edge.", "Coordinates of k are in the reciprocal axes of the conventional cell.", "The remaining notes are on the crystal's structure and ground state.", "The gap in r²SCAN is typically 20 to 30% too narrow, by our tests."], "caution": "Some of these results are doubtful; see the notes after them.", "values": {"electron_mass_mₑ": 0.73, "electron_masses_by_direction_mₑ": {"at 8° from c": 0.63, "along b": 0.74, "at 8° from the normal to the bc plane": 0.86}, "electron_density_of_states_mass_mₑ": 0.72, "effective_density_of_conduction_states_at_300_K_per_cm3": 1.5e+19, "conduction_bottom_at": "Γ", "distance_to_the_next_conduction_band_eV": 0.72, "hole_mass_mₑ": 9.2, "hole_masses_by_direction_mₑ": {"along b": 4.8, "at 12° from the normal to the ab plane": 13, "at 12° from a": 26}, "hole_density_of_states_mass_mₑ": 15, "effective_density_of_valence_states_at_300_K_per_cm3": 1.4e+21, "valence_top_at": "near k = (0.07, 0.33, −0.11)", "distance_to_the_next_valence_band_eV": 0.0}, "structure": {"cell": {"a": 8.54, "b": 7.599, "c": 12.257, "beta": 130.39}, "sites": [["Y", "4e", 0.056, 0.1824, 0.2408], ["Zn", "4e", 0.4789, 0.5908, 0.8728], ["B", "4e", 0.085, 0.6756, 0.6034], ["B", "4e", 0.151, 0.6027, 0.9906], ["B", "4e", 0.28, 0.0315, 0.0573], ["B", "4e", 0.3366, 0.5734, 0.254], ["B", "4e", 0.4768, 0.1878, 0.9119], ["O", "4e", 0.0248, 0.732, 0.9769], ["O", "4e", 0.0967, 0.1086, 0.9212], ["O", "4e", 0.116, 0.5565, 0.871], ["O", "4e", 0.1865, 0.7021, 0.2249], ["O", "4e", 0.2349, 0.5308, 0.6506], ["O", "4e", 0.3056, 0.532, 0.1219], ["O", "4e", 0.3118, 0.0927, 0.801], ["O", "4e", 0.3286, 0.6249, 0.5094], ["O", "4e", 0.4225, 0.1521, 0.4303], ["O", "4e", 0.4577, 0.1483, 0.1396]], "relaxed_in": "r²SCAN", "starting_structure": "a calculated one from the Open Quantum Materials Database"}, "ground_state": {"method": "r²SCAN", "program": "dft", "energy_above_hull_meV_per_atom": 0, "magnetic_order": "none"}, "notes_on_the_results": {"notes": ["HSE06 puts the valence top at zone-boundary point k = (0.5, 0.5, 0), so the holes' masses may differ from these."]}, "run_times": {"this_property": ["r²SCAN single point with band energies, 6 runs (68 atoms, 3×3×3 k-mesh): from 7 s (bands at 1 k-point) to 1.8 min (bands at 320 k-points) on 16 vCPUs (AMD EPYC), summing to 7.0 min.", "BoltzTraP2, band interpolation and Boltzmann transport (68 atoms, 14 bands, 477 irreducible k-points): 4 s on 4 vCPUs (Intel Xeon).", "Together these used 1.9 vCPU-hours."]}}